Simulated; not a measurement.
{"formula": "BaFeZnGa2", "space_group": "P4/mmm", "property": "Bader charges", "method": {"name": "r²SCAN, with Bader's analysis of the density", "program": "our DFT code", "known_error": "In our tests on over 100 crystals, our DFT code's and VASP's mean charges of an element differed by 0.01 e in the median, and by about 0.3 e at most, in perchlorates, where our DFT code's match a calculation with all the electrons."}, "notes": ["A Bader charge is not an oxidation state: in a salt it's usually smaller, and in an alloy it also counts how the atoms share the space.", "Our own script averages the atoms' charges, and gives any maximum of the density on a bond between two like atoms of a non-metal or metalloid to those atoms.", "Electrons between the atoms, as in an electride, count as an atom's unless the density has a maximum there.", "The remaining notes are on the crystal's structure and ground state.", "r²SCAN puts the magnetic metals Cr, Fe and Co too low in energy beside many of their compounds, so one that has been made can seem unstable, most of all where that element is among its competing phases.", "r²SCAN can give a metal moments that are too large, or that the real one lacks, and can choose the wrong order."], "values": {"mean_charges_e": {"Ba": 1.17, "Fe": -0.32, "Zn": -0.22, "Ga": -0.31}, "mean_basin_volumes_Å3": {"Ba": 26.2, "Fe": 15.5, "Zn": 20.8, "Ga": 22.8}}, "structure": {"cell": {"a": 4.713, "c": 4.872}, "sites": [["Ba", "1a", 0, 0, 0], ["Fe", "1d", 0.5, 0.5, 0.5], ["Zn", "1c", 0.5, 0.5, 0], ["Ga", "2e", 0, 0.5, 0.5]], "relaxed_in": "r²SCAN", "starting_structure": "a calculated one from the Alexandria database"}, "ground_state": {"method": "r²SCAN", "program": "our DFT code", "energy_above_hull_meV_per_atom": 132, "magnetic_order": "antiferromagnetic"}, "run_times": {"this_property": ["Our DFT code, r²SCAN single point with Bader charges (10 atoms, 432 k-points, spin-polarised): 35 s on 16 vCPUs (Intel Xeon)."]}}